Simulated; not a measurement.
{"formula": "MgRhB", "space_group": "P6_222", "property": "relaxed structure and formation energy", "method": {"name": "r²SCAN", "program": "dft", "known_error": "On alloys and other crystals with few anions or none in our tests, it missed measured formation enthalpies by 0.05 eV per atom and volumes by 1.5% on average. Its competing phases and elements may have used any of our builds. Put on one zero, their energies agreed within 0.13 meV per atom in nine of ten, but about one magnetic run in fifty ended in another state."}, "notes": ["A learned potential took the relaxation's first steps, and DFT finished it. No distortion of lower symmetry was looked for, except any that an order of spins or orbitals brings, so the crystal may be unstable against one.", "The hull is built from a list of measured and predicted phases of these elements, in the same method. Most of those were relaxed by a learned potential and then loosely by DFT, which in a few left the potential's cell as it was.", "In our tests the cohesive energies of 22 transition metals missed by 0.4 eV per atom on average, and a compound carries its elements' errors in proportion.", "The states at the Fermi level are averaged over about 0.1 eV.", "A label such as Mg1 counts that element's sites, in the structure's order.", "The formation energy is relative to hcp Mg, fcc Rh and α-rhombohedral B.", "Our list of phases has no other structure of this formula, so none was compared."], "values": {"formation_energy_eV_per_atom": -0.504, "energy_above_hull_meV_per_atom": 0, "cohesive_energy_eV_per_atom": 4.95, "band_gap_eV": 0.0, "states_at_fermi_level_per_eV_per_atom": 0.21, "unenhanced_sommerfeld_coefficient_mJ_per_K2_per_mol_of_atoms": 0.5, "density_g_per_cm3": 6.16, "volume_Å3_per_atom": 12.41, "magnetic_order": "none", "dimensions_of_bonding": 3, "is_polar": false, "nearest_neighbours_Å": {"B–B": 1.8, "Rh–B": 2.2, "Mg–B": 2.46}, "neighbours": {"Mg1": "4 B at 2.77 Å, 4 Rh at 2.85 Å and 6 Mg (4 at 3.05 and 2 at 3.14 Å)", "Mg2": "4 B at 2.46 Å, 6 Rh (4 at 2.65 and 2 at 2.69 Å) and 4 Mg at 3.05 Å", "Rh": "4 B (2 at 2.20 and 2 at 2.21 Å), 5 Mg (2 at 2.65, 1 at 2.69 and 2 at 2.85 Å) and 2 Rh at 2.77 Å", "B": "1 B at 1.80 Å, 4 Rh (2 at 2.20 and 2 at 2.21 Å) and 4 Mg (2 at 2.46 and 2 at 2.77 Å)"}, "lowest_mixture_of_other_formulas": [{"formula": "Mg2Rh2B", "space_group": "Cmmm", "share_of_atoms": 0.556, "formation_energy_eV_per_atom": -0.554, "structure_is_from": "OQMD"}, {"formula": "Mg2RhB6", "space_group": "Pbam", "share_of_atoms": 0.273, "formation_energy_eV_per_atom": -0.3, "structure_is_from": "OQMD"}, {"formula": "Mg5Rh8B4", "space_group": "Cmmm", "share_of_atoms": 0.172, "formation_energy_eV_per_atom": -0.604, "structure_is_by_analogy": true}], "energy_above_that_mixture_meV_per_atom": -11}, "structure": {"cell": {"a": 5.234, "c": 9.416}, "sites": [["Mg", "3a", 0, 0, 0], ["Mg", "3d", 0.5, 0, 0.5], ["Rh", "6f", 0.5, 0, 0.2141], ["B", "6i", 0.4006, 0.8012, 0]], "relaxed_in": "r²SCAN", "before_relaxation": {"source": "a calculated one from the Open Quantum Materials Database", "space_group": "P6_222", "cell": {"a": 5.259, "c": 9.465}, "sites": [["Mg", "3a", 0, 0, 0], ["Mg", "3d", 0.5, 0, 0.5], ["Rh", "6f", 0.5, 0, 0.2151], ["B", "6i", 0.4013, 0.8026, 0]]}}, "notes_on_the_results": {"notes": ["The relaxed crystal is itself among the listed phases, one from OQMD.", "No lower state came from starting with parallel spins.", "It has no gap, as the valence and conduction bands overlap, by at least 0.29 eV."]}, "run_times": {"relaxation_and_ground_state": ["The learned potential PET-MAD, first guess at the structure, which DFT may not use (18 atoms): 16 s on 4 vCPUs (AMD EPYC).", "r²SCAN single point, 4 runs (18 atoms): from 13 s (196 k-points, light settings) to 24 s (196 k-points, spin-polarised, light settings) on 4 vCPUs (AMD EPYC), summing to 78 s.", "r²SCAN single point (18 atoms, 600 k-points): 15 s on 16 vCPUs (AMD EPYC).", "r²SCAN relaxation (18 atoms, 196 k-points, 5 steps): 15 s on 16 vCPUs (AMD EPYC).", "r²SCAN single point with band energies, 3 runs (18 atoms, 320 k-points): from 11 s (bands at 37 k-points) to 24 s (bands at 284 k-points) on 16 vCPUs (AMD EPYC), summing to 52 s.", "r²SCAN single point with band energies (18 atoms, 320 k-points, bands at 15 k-points): 17 s on 4 vCPUs (AMD EPYC).", "Together these used 29 vCPU-minutes."]}}